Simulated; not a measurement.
{"fragment": "C2H4", "formula": "C2H4", "covered_by": "Al*, 10 in the cell, or 9.3 a nm²", "face": "RuAl(100)", "about": "Part of a network of reactions for the thermal atomic layer deposition of RuAl on itself. The slab was cut from the crystal at rev-vdW-DF2's lattice (a = 2.993 Å), and is 8.8 Å thick, with its lowest 57% of atoms held and Al outermost. In rev-vdW-DF2 it had the lowest surface energy of 8 endings of 5 low-index faces that aren't polar, each in its smallest cell, at chemical potentials midway between those of the film's equilibria with its two neighbouring solids. In rev-vdW-DF2's tests of this slab with Cl, CO and an adatom, a finer k-mesh than the energies' moved an energy of adsorption by up to 0.02 eV (0.9%), a wider cell (where the site was the same) by 0.02 eV (0.9%), and more held layers by 0.02 eV (1.2%), where the percentages are of those energies' mean size.", "method": "Plane-wave PAW DFT in our DFT code. rev-vdW-DF2 made the structures and vibrations, from starts that learned potentials proposed, and r²SCAN+rVV10, optB88-vdW and RPBE are single points on those structures. optB88-vdW is close kin to rev-vdW-DF2, so their agreement shows little. RPBE has no dispersion, so it binds large fragments too weakly, to the slab and to each other. A star marks what is adsorbed. Energies are electronic, with no zero-point energy unless they say so. PET-MAD ran with D3 dispersion. The slab is Al48Ru36, with its lowest 48 atoms held, in a cell of 1.07 nm² by 27.5 Å, with a dipole correction. Its k-mesh is 2×2 shifted for structures and 3×3 for energies, which are extrapolated from a Gaussian smearing of 0.2 eV. Each energy had a search for lower electronic states. rev-vdW-DF2's also tested for a magnet, and the other methods have spin only where it found one. In a bond or a structure the slab's atoms are marked (s) and the layer's (l), and z is from the slab's highest atom under the layer alone. Atoms count as bonded within 1.22 times the sum of their covalent radii plus 0.1 Å, and hollows of different stacking aren't told apart. Wavenumbers are with the slab held still, so by the reduced mass the stretch of a bond to one of its atoms is too low, by up to about half where that atom is much the lighter. The layer is held still too, so the stretch of a heavy atom's bond to one of its light atoms can be several times too low. The layer serves as the surface. Its atoms stay near their places in the lowest arrangement found in which all touch the slab, and none of the slab's moves by over about 1.8 Å. Each energy is taken against that layer alone. Whatever the equation names is added to the whole layer. Whether such a layer would form, or last at a process's temperature, isn't tested here.", "the_layer_alone_in_rev-vdW-DF2": {"copies_by_their_bonds": {"Al to 4 Al": 10}, "contacts_of_bonding_length_between_copies": {"Al–Al": 17}}, "known_errors": ["Against 9 binding energies of H, O and small molecules on Ru, Rh and Ir, derived from measurements, the mean absolute error was 0.33 eV (29% of the mean size) in rev-vdW-DF2, 0.49 (43%) in r²SCAN+rVV10, 0.33 (29%) in optB88-vdW and 0.29 (25%) in RPBE. In rev-vdW-DF2, all of them were too strong. RPBE's error is mostly that of NH₃ and two alkanes, which it binds too weakly or not at all. In rev-vdW-DF2, 7 differences between them of over 0.2 eV (0.61 on average) were 25% off, and 100% had the right sign. So rev-vdW-DF2 missed our pass mark (0.2 eV and 25%, with differences under 50% off and 85% right in sign). Trends between faces are barely tested. No measured case had a halogen, a precursor or a large ligand, or was on Mo or a compound.", "That check is of clean faces. Among spectators only two values were checked, water's binding among O on Ru and CO's barrier to burning among O on Rh (with 0.44 of a layer, against the measured 0.5), and the mean absolute error was 0.18 eV (20% of the mean size) in rev-vdW-DF2, 0.33 (37%) in r²SCAN+rVV10, 0.18 (21%) in optB88-vdW and 0.27 (30%) in RPBE. These are too few for a pass.", "A lower arrangement may exist. A fragment that is no step's reactant has seldom had such a start.", "Of 161 random states and tops on covered faces, a search twice as long from another seed found one lower by over 0.1 eV for 29 (18%), by 1.12 eV at most, and only a higher one for 25. It found one for 1 of the 2 that had none.", "In 14 random cases with no spin in the narrower cells, VASP's r²SCAN+rVV10 gave the saddles' heights over their two ends within 0.008 eV of this program's on average (1.0% of their mean size), and 0.04 eV at worst."], "search": "The learned potential PET-MAD relaxed 40 starts, and then 16 changes to the lowest. Another learned potential relaxed the lowest again, with more starts. DFT relaxed 3 of the proposed structures.", "reaction": "C2H4(g) → C2H4*", "its_energy_eV": {"covered": {"rev-vdW-DF2": -0.96, "r²SCAN+rVV10": -1.21, "optB88-vdW": -0.99, "RPBE": -0.35, "range": "0.86 eV, 98% of their mean size (0.25 eV without RPBE)", "signs": "agree"}, "clean": {"rev-vdW-DF2": -0.94, "r²SCAN+rVV10": -0.81, "optB88-vdW": -1.02, "RPBE": -0.5}}, "rise_from_the_clean_face_eV": {"rev-vdW-DF2": -0.02, "r²SCAN+rVV10": -0.4, "optB88-vdW": 0.02, "RPBE": 0.15, "range": "0.55 eV, 373% of their mean size (0.42 eV without RPBE)", "signs": "differ, but only by RPBE's"}, "in_rev-vdW-DF2": {"bonded": "C to 1 Al (×2)", "bonded_on_the_clean_face": "C to 1 Al (×2)", "bonds_to_the_slab_Å": {"C1–Al(l)": [2.0], "C4–Al(l)": [2.02]}, "own_bonds_Å": {"C1–H2": 1.1, "C1–H3": 1.1, "C1–C4": 1.53, "C4–H5": 1.11, "C4–H6": 1.11}, "bader_charge_e": -1.35, "bader_charges_e": {"C1": -0.64, "H2": -0.01, "H3": -0.01, "C4": -0.65, "H5": -0.04, "H6": -0.0}, "work_function_eV": {"the_layer_alone": 4.19, "with_it": 4.08}, "structure_Å": "C1 0.00 0.00 3.42; H2 -0.65 0.55 4.13; H3 0.32 -0.93 3.93; C4 1.20 0.86 3.02; H5 1.97 0.24 2.51; H6 1.73 1.28 3.90; Al(l) -1.21 -0.47 1.90; Al(l) 0.80 2.42 1.80"}, "run_times": ["a search for a fragment's layers with the learned potential PET-MAD (108 atoms): 731 s on 16 vCPUs (AMD EPYC).", "anneals by molecular dynamics, and relaxations with a learned potential, and not DFT (94 atoms): 96 s on one shared H100.", "relaxations with a learned potential, and not DFT, 2 runs (94 to 100 atoms): 1 to 11 s each on one shared H100.", "rev-vdW-DF2 relaxation of a slab in our DFT code, 8 runs (94 to 100 atoms): 40 to 200 s each on 16 vCPUs (AMD EPYC, Intel Xeon).", "rev-vdW-DF2 single point on a slab in our DFT code, with a search for lower electronic states, 4 runs (94 to 100 atoms): 30 to 716 s each on 16 vCPUs (AMD EPYC, Intel Xeon).", "a search for a fragment's poses with the learned potential PET-MAD (100 atoms): 165 s on 16 vCPUs (Intel Xeon).", "r²SCAN+rVV10 single point on a slab in our DFT code, with a search for lower electronic states, 2 runs (94 to 100 atoms): 227 to 465 s each on 16 vCPUs (Intel Xeon).", "optB88-vdW single point on a slab in our DFT code, with a search for lower electronic states, 2 runs (94 to 100 atoms): 35 to 50 s each on 16 vCPUs (AMD EPYC).", "RPBE single point on a slab in our DFT code, with a search for lower electronic states, 2 runs (94 to 100 atoms): 41 to 112 s each on 16 vCPUs (AMD EPYC, Intel Xeon).", "rev-vdW-DF2 force constants of an adsorbate by finite differences in our DFT code (100 atoms): 1,054 s on 16 vCPUs (Intel Xeon)."]}